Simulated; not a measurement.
{"formula": "CsVP2O7", "space_group": "P2_1/c", "property": "Bader charges", "method": {"name": "r²SCAN+U (U = 1 eV on V), with Bader's analysis of the density", "program": "our DFT code", "known_error": "In our tests on over 100 crystals, our DFT code's and VASP's mean charges of an element differed by 0.01 e in the median, and by about 0.3 e at most, in perchlorates, where our DFT code's match a calculation with all the electrons."}, "notes": ["Sites are numbered by element in the order of the structure's list, and are given only where an element's atoms differ by 0.05 e or more.", "A Bader charge is not an oxidation state: in a salt it's usually smaller, and in an alloy it also counts how the atoms share the space.", "Our own script averages the atoms' charges, and gives any maximum of the density on a bond between two like atoms of a non-metal or metalloid to those atoms.", "The remaining notes are on the crystal's structure and ground state.", "In our tests on oxides, the gap in r²SCAN with a U missed measured ones by 0.5 eV on average, and was about as often too wide as too narrow.", "r²SCAN+U can choose the wrong magnetic order, or give one to a crystal that really has none."], "caution": "The crystal's structure or ground state is in some doubt; see the notes after the results.", "structure": {"cell": {"a": 7.734, "b": 10.044, "c": 8.362, "beta": 104.84}, "sites": [["Cs", "4e", 0.1944, 0.202, 0.0403], ["V", "4e", 0.2409, 0.6012, 0.2589], ["P", "4e", 0.1345, 0.5949, 0.8337], ["P", "4e", 0.428, 0.6273, 0.6832], ["O", "4e", 0.0078, 0.004, 0.7672], ["O", "4e", 0.0986, 0.7384, 0.7716], ["O", "4e", 0.1575, 0.5847, 0.0177], ["O", "4e", 0.3218, 0.5497, 0.7998], ["O", "4e", 0.3219, 0.6005, 0.5074], ["O", "4e", 0.3861, 0.0661, 0.7726], ["O", "4e", 0.4402, 0.7272, 0.233]], "relaxed_in": "r²SCAN+U (U = 1 eV on V)", "starting_structure": "a measured one from the Crystallography Open Database"}, "values": {"mean_charges_e": {"Cs": 0.91, "V": 2.09, "P": 3.88, "O": -1.54}, "charges_of_unlike_sites_e": {"O1": -1.54, "O2": -1.51, "O3": -1.51, "O4": -1.61, "O5": -1.53, "O6": -1.53, "O7": -1.53}, "mean_basin_volumes_Å3": {"Cs": 33.6, "V": 8.1, "P": 2.8, "O": 15.5}}, "ground_state": {"method": "r²SCAN+U", "program": "our DFT code", "energy_above_hull_meV_per_atom": 0, "magnetic_order": "ferromagnetic", "kind_of_order_is_decided_in_this_method": false}, "notes_on_the_results": {"notes": ["The remaining notes are on the crystal's structure and ground state.", "The magnetic order is undecided, since the lowest states are too close to rank with confidence.", "The gap depends on the order: in r²SCAN+U and on the same k-points, another state, with opposed spins and no net moment, has a gap that is 0.07 eV wider."]}, "run_times": {"this_property": ["Our DFT code, r²SCAN+U single point with Bader charges (44 atoms, 64 k-points, spin-polarised): 2.8 min on 16 vCPUs (AMD EPYC)."]}}